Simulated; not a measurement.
{"material": "amorphous Ti₂₉Te₇₁ oxide", "family": "optical oxide films and glasses", "design": {"base": "Te", "second": "Ti", "second_percent": 29, "third": null, "third_percent": 0, "fourth": null, "fourth_percent": 0}, "nominal_atomic_percent": {"O": 66.67, "Te": 23.67, "Ti": 9.67}, "method": "One cell of this glass, which learned potentials quenched from the melt and DFT then relaxed. One cell's values scatter about the glass's. Springs kept the hot anions from pairing. So fast a quench leaves more disorder than a real glass has, and the composition may really crystallise or unmix. VASP then calculated the cells in r²SCAN+rVV10 at one k-point, without spin. A cell counts as relaxed if no force is over 0.15 eV/Å. A learned potential proposes how the ions follow a strain or a field, and directions in which it slides are pinned. That can leave one cell's modulus a fifth too high. The moduli are Voigt's averages, an upper bound. Neighbours are counted within 1.32 times the cation's usual distance to its three nearest anions, and their means are over the cations. The mean bond length averages each kind of bond's median. The formation energy is from the elements' crystals and molecules, whose runs had their own cutoff and k-meshes, with no correction. The electrons' responses are plain r²SCAN's. The spectrum is of independent electrons on a finer mesh, with the empty bands raised by HSE06's shift. Tauc's line is fitted where α is 30,000 to 200,000 per cm, and no gap is given where it ends well below the cells' lowest transitions. The index is at 633 nm, from ε∞ in a finite field, with that spectrum's dispersion.", "check_against_measurements": {"summary": "Against measurements on dense films and bulk glasses of oxides and oxynitrides, this method's mean error, and its root-mean-square error in a change, were: density 1% low and 5% (45 cases); Young's modulus 18% low and 21% (29 cases); index 1% high and 3% (34 cases); dielectric constant κ 3% low and 37% (76 cases); Tauc gap 13% low and 23% (31 cases, and 1 with no value). Over amorphous materials of all sorts, they were 1% high and 2% for 50 bond lengths, and 1% high and 13% for 53 coordination numbers. No formation energy or thermal conductivity was compared.", "properties": {"density": {"bar": "met", "least_change_taken_as_resolved": "12%"}, "Young's modulus": {"bar": "missed, with an error in a change of 21% (23% among films), against a bar of 11% and 64% for predicting no change", "least_change_taken_as_resolved": "26%"}, "refractive index": {"bar": "missed, with an error in a change of 4.1% among films, against a bar of 3.5% and 19% for predicting no change", "least_change_taken_as_resolved": "7%"}, "dielectric constant κ": {"bar": "missed, with an error in a change of 37% (45% among films), against a bar of 15% and 90% for predicting no change", "least_change_taken_as_resolved": "57%"}, "Tauc gap": {"bar": "missed, with an error in a change of 23%, against a bar of 9% and 39% for predicting no change", "least_change_taken_as_resolved": "26%"}, "mean bond length": {"bar": "missed, with an error in a change of 2.7% among films, against a bar of 2% and 22% for predicting no change", "least_change_taken_as_resolved": "4%"}, "mean coordination number": {"bar": "missed, with an error in a change of 13% (15% among films), against a bar of 10% and 69% for predicting no change", "least_change_taken_as_resolved": "17%"}}}, "atoms_in_the_cell": {"O": 68, "Te": 24, "Ti": 10}, "density_g_per_cm3": 5.013, "youngs_modulus_gpa": 52.594, "mean_coordination": 4.324, "mean_bond_length_angstrom": 1.948, "formation_energy_ev_per_atom": -1.742, "static_dielectric_constant": 20.769, "refractive_index": 2.205, "tauc_gap_ev": 3.604, "bulk_modulus_gpa": 35.29, "shear_modulus_gpa": 21.01, "electronic_dielectric_constant": 4.576, "hse06_gap_between_levels_at_gamma_ev": 3.852, "failures": [], "structure_from_the_learned_potential": {"cubic_cell_side_angstrom": 11.36, "positions_angstrom": {"O": [[3.343, 6.712, 6.158], [10.218, 8.467, 2.888], [8.743, 9.12, 7.091], [1.41, 9.417, 3.478], [10.919, 10.796, 1.64], [2.779, 3.193, 1.398], [6.804, 7.747, 11.09], [0.724, 7.265, 9.798], [10.318, 3.421, 6.55], [0.928, 4.367, 3.037], [0.753, 7.147, 6.646], [8.58, 10.819, 4.922], [6.29, 9.002, 2.072], [5.052, 9.757, 10.725], [10.988, 10.39, 10.341], [6.832, 1.967, 2.932], [4.061, 3.36, 9.323], [5.52, 3.254, 4.91], [9.406, 2.955, 3.075], [5.157, 5.657, 1.091], [7.135, 11.178, 7.622], [4.696, 0.416, 2.852], [6.98, 4.42, 2.46], [6.049, 0.234, 5.299], [6.641, 0.043, 1.04], [7.32, 7.716, 4.236], [0.552, 4.886, 0.603], [1.017, 7.122, 2.124], [9.262, 0.941, 11.274], [9.955, 6.53, 8.152], [7.885, 2.349, 5.59], [2.915, 5.567, 10.833], [6.267, 2.625, 7.707], [7.737, 2.754, 9.828], [1.744, 2.316, 8.339], [3.933, 1.616, 6.578], [3.536, 9.514, 1.792], [10.096, 3.367, 0.245], [0.262, 2.107, 2.035], [8.743, 9.491, 0.999], [8.01, 4.942, 11.345], [1.191, 1.686, 6.054], [9.55, 6.987, 5.503], [1.727, 4.614, 6.361], [5.687, 6.038, 5.114], [2.568, 8.455, 8.219], [10.23, 0.227, 7.025], [1.622, 11.012, 8.474], [4.708, 9.016, 4.298], [2.232, 0.436, 2.224], [4.329, 10.629, 8.04], [6.191, 8.686, 8.434], [10.991, 9.176, 8.197], [5.719, 3.111, 0.119], [8.187, 4.952, 4.626], [10.962, 9.259, 5.448], [7.961, 4.75, 7.284], [8.875, 8.494, 9.613], [2.282, 9.776, 10.852], [5.348, 6.188, 9.478], [0.504, 4.592, 8.653], [5.428, 0.926, 9.735], [9.679, 5.394, 2.326], [9.628, 7.082, 0.396], [2.625, 1.202, 10.603], [2.55, 10.452, 6.122], [3.642, 4.932, 3.71], [7.449, 10.481, 10.137]], "Te": [[7.201, 10.075, 6.081], [2.375, 2.962, 10.086], [0.408, 7.886, 3.864], [4.277, 4.804, 5.434], [10.488, 11.098, 5.274], [10.856, 5.867, 9.76], [4.377, 6.72, 10.992], [2.12, 6.217, 7.53], [3.768, 9.219, 6.918], [5.28, 3.819, 1.809], [6.56, 0.098, 2.944], [7.722, 6.322, 5.786], [8.546, 2.974, 7.293], [5.642, 7.691, 3.31], [7.241, 7.335, 9.276], [1.97, 5.447, 1.697], [10.507, 8.817, 0.973], [1.951, 2.305, 2.857], [8.227, 6.178, 1.383], [11.113, 0.628, 0.214], [9.38, 10.161, 8.749], [3.666, 10.833, 0.232], [8.289, 2.739, 0.263], [3.196, 10.457, 3.42]], "Ti": [[1.229, 9.548, 9.28], [2.368, 0.808, 7.091], [5.934, 10.589, 9.138], [10.692, 3.917, 1.969], [10.398, 7.786, 6.912], [7.878, 3.297, 3.878], [0.685, 3.317, 7.064], [7.043, 9.665, 0.4], [5.775, 2.619, 9.558], [5.669, 1.877, 6.11]]}}, "structure_relaxed_by_dft": {"cubic_cell_side_angstrom": 11.531, "positions_angstrom": {"O": [[3.346, 6.831, 6.159], [10.437, 8.608, 2.838], [8.909, 9.275, 7.253], [1.542, 9.363, 3.628], [11.078, 10.911, 1.581], [2.734, 3.19, 1.442], [6.968, 7.902, 11.302], [0.754, 7.291, 9.946], [10.472, 3.465, 6.651], [0.915, 4.445, 3.071], [0.728, 7.366, 6.607], [8.682, 10.982, 5.099], [6.351, 9.053, 2.106], [5.135, 9.93, 10.938], [11.222, 10.664, 10.427], [6.948, 1.91, 3.099], [4.212, 3.309, 9.434], [5.605, 3.309, 5.044], [9.475, 3.039, 3.1], [5.233, 5.682, 1.096], [7.293, 11.289, 7.843], [4.738, 0.411, 3.013], [7.032, 4.379, 2.484], [6.193, 0.248, 5.528], [6.674, 11.531, 1.169], [7.315, 7.831, 4.321], [0.539, 4.913, 0.621], [1.085, 7.148, 2.175], [9.433, 0.962, 11.458], [10.193, 6.673, 8.233], [8.022, 2.44, 5.679], [3.087, 5.528, 10.849], [6.409, 2.627, 7.844], [7.887, 2.782, 10.019], [1.84, 2.459, 8.436], [4.032, 1.692, 6.716], [3.552, 9.733, 1.757], [10.216, 3.394, 0.318], [0.218, 2.135, 2.154], [8.821, 9.646, 1.07], [8.146, 4.959, 0.079], [1.237, 1.865, 6.155], [9.566, 7.129, 5.636], [1.637, 4.773, 6.431], [5.712, 6.064, 5.139], [2.506, 8.725, 8.231], [10.442, 0.188, 7.107], [1.652, 11.311, 8.519], [4.747, 9.221, 4.282], [2.246, 0.461, 2.223], [4.476, 10.698, 8.199], [6.376, 8.798, 8.658], [11.186, 9.333, 8.33], [5.812, 3.134, 0.106], [8.23, 5.064, 4.644], [11.047, 9.381, 5.494], [8.103, 4.827, 7.323], [9.093, 8.66, 9.812], [2.371, 10.018, 10.894], [5.589, 6.27, 9.69], [0.443, 4.631, 8.787], [5.595, 0.899, 9.895], [9.849, 5.46, 2.384], [9.697, 7.177, 0.467], [2.712, 1.229, 10.679], [2.673, 10.796, 6.217], [3.69, 4.904, 3.712], [7.541, 10.578, 10.381]], "Te": [[7.313, 10.259, 6.267], [2.513, 2.994, 10.194], [0.394, 7.919, 3.831], [4.321, 4.836, 5.44], [10.602, 11.207, 5.359], [11.026, 5.963, 9.848], [4.464, 6.711, 11.128], [2.078, 6.406, 7.469], [3.766, 9.466, 6.99], [5.347, 3.851, 1.775], [6.6, 0.078, 3.067], [7.76, 6.413, 5.83], [8.695, 3.065, 7.365], [5.657, 7.831, 3.365], [7.401, 7.466, 9.515], [1.947, 5.427, 1.733], [10.546, 8.946, 0.925], [1.943, 2.276, 2.891], [8.372, 6.205, 1.46], [11.276, 0.622, 0.205], [9.573, 10.277, 8.897], [3.732, 11.018, 0.191], [8.426, 2.75, 0.282], [3.22, 10.605, 3.418]], "Ti": [[1.283, 9.854, 9.33], [2.397, 0.978, 7.161], [6.073, 10.707, 9.322], [10.835, 3.943, 2.019], [10.51, 7.953, 6.973], [7.959, 3.353, 3.942], [0.664, 3.461, 7.211], [7.095, 9.807, 0.468], [5.928, 2.599, 9.702], [5.766, 1.929, 6.252]]}}, "run_times": ["melt and quench on the learned potential PET-MAD-S 1.6 (with VASP's single points, to correct its pressure), 6 runs (99 to 102 atoms): 4,192 to 5,807 s each on 4 vCPUs (AMD EPYC, Intel Xeon).", "r²SCAN+rVV10 relaxation in VASP, 6 runs (99 to 102 atoms): 473 to 2,405 s each on 16 vCPUs (AMD EPYC, Intel Xeon).", "r²SCAN response to a field in VASP, 4 runs (99 to 102 atoms): 1,174 to 3,237 s each on 16 vCPUs (AMD EPYC, Intel Xeon).", "r²SCAN+rVV10 force constants in VASP, 4 runs (99 to 102 atoms): 736 to 1,078 s each on 16 vCPUs (AMD EPYC, Intel Xeon).", "r²SCAN+rVV10 elastic constants in VASP, 6 runs (99 to 102 atoms): 793 to 2,273 s each on 16 vCPUs (AMD EPYC, Intel Xeon).", "HSE06 levels in VASP, 4 runs (99 to 102 atoms): 252 to 518 s each on 16 vCPUs (AMD EPYC, Intel Xeon).", "r²SCAN optical spectrum in VASP, 4 runs (99 to 102 atoms): 744 to 1,891 s each on 16 vCPUs (AMD EPYC, Intel Xeon)."]}